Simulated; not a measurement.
{"molecule": "MnI(CO)5", "what": "The cross section and rate for the ionisation of pentacarbonyliodomanganese by electrons, with its polarisability, in the gas", "formula": "C5IMnO5", "ligands": {"CO": "carbonyl"}, "about": "Each species is calculated as one molecule in vacuum, in its lowest form found. Molecules are chosen to fill series, and some have never been made.", "series": ["The ions of Mn(CO)5X, in the gas", "The ions of MnI(CO)ₙ, in the gas"], "method": {"structure": "The lowest form found of the neutral, a singlet, from starts that the learned potential OrbMol-v2 proposed. It was relaxed in ωB97X-D3(BJ), in PySCF.", "cross_section": "The binary-encounter-Bethe (BEB) model of Kim and Rudd (Phys. Rev. A 50, 3954), a formula with no fitted constant, on the binding and kinetic energies of Hartree–Fock orbitals from PySCF 2.15.1. Those are in def2-TZVP. The level with the largest share (82%) of the orbital that ωB97X-D3(BJ)'s ion lacks is moved to ωB97M-V's vertical ionisation energy, as is any that lies above that, and the others keep Hartree–Fock's energies, which are often too deep. The rates depend strongly on those levels, so they're rougher than the peak. It's the total over all the ions that a collision gives, but leaves out excitation followed by autoionisation. Orbitals of like energies are listed together. Atoms beyond Ne have that basis uncontracted, and SBKJC core potentials, after Huo and Kim (Chem. Phys. Lett. 319, 576). Ionisation from those cores is left out.", "on_G₀W₀'s_levels": "The same sum, on ωB97X-D3(BJ)'s orbitals in that basis, with their binding energies from PySCF's G₀W₀ (density-fitted, by analytic continuation), and with no level moved. Each estimates a band of the photoelectron spectrum, without spin–orbit coupling, though beyond about 20 eV a real band often breaks up into satellites. Levels that DFT puts deeper than 40 eV only keep DFT's energies, and are marked so. A level's make-up is Löwdin's, in the free atoms' orbitals.", "dipole_and_polarisability": "ωB97M-V without its VV10 term, in PySCF, with all electrons in x2c-TZVPPall and diffuse functions. The polarisability is the electronic part alone, from the dipole in small static fields."}, "checks_against_measurements": ["On 1 measured peak cross section of a transition metal's compound, BEB on Hartree–Fock's levels is off by 0.30 Å² (2.0%), but that is too few to judge. BEB on G₀W₀'s levels is off by 9.7%.", "The rates, and the cross sections away from the peak, aren't checked.", "On 23 measured first photoelectron bands of transition metals' compounds (mostly closed shells), G₀W₀ is off by a mean of 0.25 eV (2.6%) and at most 0.7 eV, which passes the limit of 5% that was set beforehand. Their deeper levels aren't checked.", "On 16 measured polarisabilities (of hydrides, halides, three metallocenes and OsO4), ωB97M-V is off by a mean of 0.31 Å³ (3.6%), which passes the limit of 6% that was set beforehand, as do its trends. It had no case like this one, so this counts as unchecked."], "doubts": ["Some of these results are doubtful; see the notes after them."], "vertical_ionisation_energy_eV": {"ωB97M-V": 8.42, "PBE0-D3(BJ)": 8.35, "r²SCAN-D4": 8.37, "B2GP-PLYP-D3(BJ)": 9.26}, "Hartree–Fock_orbitals_[binding_eV,kinetic_eV,electrons]": [[9.0, 22.0, 4, "moved to the ionisation energy"], [10.1, 20.9, 2], [11.9, 122.8, 2], [12.4, 124.6, 4], [17.3, 55.4, 6], [17.6, 56.7, 2], [18.1, 54.9, 8], [18.7, 52.0, 8], [18.9, 50.0, 4], [20.4, 52.5, 2], [22.6, 43.6, 2], [22.7, 71.0, 6], [22.9, 53.7, 2], [24.2, 42.1, 2], [42.1, 78.1, 10], [68.3, 93.1, 6], [106.0, 50.9, 2], [310.4, 436.1, 10], [563.0, 794.4, 10]], "BEB_cross_section_Å²": {"10 eV": 0.795, "12 eV": 2.07, "15 eV": 3.95, "20 eV": 6.8, "30 eV": 12.7, "50 eV": 18.2, "70 eV": 19.9, "100 eV": 20.0, "200 eV": 16.9, "500 eV": 10.5, "1000 eV": 6.53}, "its_peak": {"eV": 86, "Å²": 20.2}, "BEB_rate_coefficient_for_Maxwellian_electrons_m³_per_s": {"kT = 2 eV": {"value": 9.9e-16, "with_the_methods'_highest_and_lowest_ionisation_energies": [6.3e-16, 1e-15]}, "kT = 3 eV": {"value": 5.8e-15, "with_the_methods'_highest_and_lowest_ionisation_energies": [4.3e-15, 6e-15]}, "kT = 5 eV": {"value": 3e-14, "with_the_methods'_highest_and_lowest_ionisation_energies": [2.5e-14, 3e-14]}, "kT = 10 eV": {"value": 1.4e-13, "with_the_methods'_highest_and_lowest_ionisation_energies": [1.2e-13, 1.4e-13]}}, "on_G₀W₀'s_levels": {"G₀W₀_levels_[binding_eV,kinetic_eV,electrons,make-up]": [[8.5, 35.2, 4, "85% I 5p"], [9.4, 119.7, 2, "72% Mn 3d, 21% O 2p"], [9.6, 106.3, 4, "64% Mn 3d"], [9.9, 29.2, 2, "72% I 5p"], [15.0, 55.3, 4, "35% O 2p, 33% C 2s"], [15.3, 64.2, 2, "28% C 2s, 27% O 2p"], [15.4, 67.8, 2, "30% Mn 3d, 28% C 2s"], [16.4, 56.2, 8, "70% O 2p, 27% C 2p"], [16.9, 52.5, 10, "58% O 2p, 34% C 2p"], [17.1, 51.6, 2, "56% O 2p, 36% C 2p"], [17.6, 59.3, 2, "52% O 2p"], [19.5, 71.2, 8, "54% O 2p, 20% O 2s"], [19.8, 42.6, 2, "30% I 5s, 22% C 2s"], [20.6, 20.1, 2, "60% I 5s"], [35.6, 79.2, 10, "57% O 2s"], [59.2, 93.0, 6, "98% Mn 3p", "DFT's"], [91.8, 50.7, 2, "94% Mn 3s", "DFT's"], [283.8, 435.3, 10, "99% C 1s", "DFT's"], [526.1, 793.7, 10, "100% O 1s", "DFT's"]], "BEB_cross_section_Å²": {"10 eV": 0.636, "12 eV": 2.03, "15 eV": 3.86, "20 eV": 7.74, "30 eV": 14.9, "50 eV": 21.2, "70 eV": 23.1, "100 eV": 23.3, "200 eV": 19.6, "500 eV": 12.1, "1000 eV": 7.53}, "its_peak": {"eV": 86, "Å²": 23.4}, "BEB_rate_coefficient_for_Maxwellian_electrons_m³_per_s": {"kT = 2 eV": 9.3e-16, "kT = 3 eV": 5.9e-15, "kT = 5 eV": 3.2e-14, "kT = 10 eV": 1.6e-13}, "agreement": "Its first level, at 8.52 eV, is 1% below ωB97M-V's vertical ionisation energy without its spin–orbit shift. Its peak is 16% above that on Hartree–Fock's levels, and its rate at kT = 3 eV is 1% above theirs."}, "in_ωB97M-V": {"dipole_moment_D": 3.46, "mean_polarisability_Å³": 20.2}, "atoms_in_ωB97X-D3(BJ)_Å": "Mn 0.000 0.000 0.000; I -1.774 -1.920 -0.432; C 1.124 -0.970 -1.150; O 1.788 -1.568 -1.844; C 1.221 1.315 0.300; O 1.985 2.136 0.487; C -1.309 0.769 1.107; O -2.109 1.214 1.769; C 0.579 -1.057 1.440; O 0.911 -1.707 2.303; C -0.767 0.858 -1.484; O -1.241 1.361 -2.379", "notes_on_the_results": {"doubts": ["The double hybrid lies 0.84 eV outside the other functionals' range for the vertical ionisation energy. Either side may be wrong, as where one determinant describes a species badly.", "In B2GP-PLYP-D3(BJ), MnI(CO)5⁺ at the neutral's structure slid away from the electronic state that it started in."]}, "run_times": ["ωB97X-D3(BJ) relaxations of a neutral species, with its vibrations, and its single points in four functionals and with spin–orbit coupling, and its ions at that structure, its Hartree–Fock orbitals and its dipole in small fields, in PySCF (12 atoms): 1,700 s on 16 vCPUs (AMD EPYC).", "ωB97X-D3(BJ) single points of a neutral and its cation, with the neutral's Hartree–Fock orbitals and G0W0 levels, in PySCF (12 atoms): 421 s on 16 vCPUs (AMD EPYC)."]}